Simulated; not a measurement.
{"formula": "Ni3Pt7", "space_group": "P-1", "property": "relaxed structure and formation energy", "method": {"name": "r²SCAN", "program": "dft", "known_error": "On magnetic metals in our tests, it missed measured formation enthalpies by 0.08 eV per atom and volumes by 2% on average. Its competing phases and elements may have used any of our builds. Put on one zero, their energies agreed within 0.13 meV per atom in nine of ten, but about one magnetic run in fifty ended in another state."}, "notes": ["A learned potential took the relaxation's first steps, and DFT finished it. No distortion of lower symmetry was looked for, except any that an order of spins or orbitals brings, so the crystal may be unstable against one.", "The values with spin–orbit coupling rest on a further run, with no atom moved and the spins started along c. All the others leave it out.", "The hull is built from a list of measured and predicted phases of these elements, in the same method. Most of those were relaxed by a learned potential and then loosely by DFT, which in a few left the potential's cell as it was.", "In our tests the cohesive energies of 22 transition metals missed by 0.4 eV per atom on average, and a compound carries its elements' errors in proportion.", "The states at the Fermi level are averaged over about 0.1 eV.", "A label such as Ni1 counts that element's sites, in the structure's order.", "The formation energy is relative to ferromagnetic fcc Ni and fcc Pt.", "r²SCAN can give a metal moments that are too large, or that the real one lacks, and can choose the wrong order."], "structure": {"cell": {"a": 4.701, "b": 7.21, "c": 9.005, "alpha": 106.45, "beta": 101.19, "gamma": 95.75}, "sites": [["Ni", "2i", 0.0248, 0.1025, 0.2737], ["Ni", "2i", 0.0775, 0.2995, 0.8241], ["Ni", "2i", 0.1775, 0.7042, 0.925], ["Pt", "2i", 0.1155, 0.4953, 0.3634], ["Pt", "2i", 0.2189, 0.8997, 0.4685], ["Pt", "2i", 0.2609, 0.0999, 0.0146], ["Pt", "2i", 0.3231, 0.2993, 0.5751], ["Pt", "2i", 0.3511, 0.497, 0.1112], ["Pt", "2i", 0.4273, 0.7061, 0.6827], ["Pt", "2i", 0.463, 0.8944, 0.2163]], "relaxed_in": "r²SCAN", "before_relaxation": {"source": "a calculated one from the Alexandria database", "space_group": "P-1", "cell": {"a": 4.727, "b": 7.258, "c": 9.072, "alpha": 106.56, "beta": 100.61, "gamma": 95.89}, "sites": [["Ni", "2i", 0.0224, 0.0986, 0.2715], ["Ni", "2i", 0.0783, 0.3011, 0.8262], ["Ni", "2i", 0.1769, 0.7031, 0.9252], ["Pt", "2i", 0.1178, 0.4935, 0.365], ["Pt", "2i", 0.2183, 0.8997, 0.4695], ["Pt", "2i", 0.2633, 0.1008, 0.0182], ["Pt", "2i", 0.3244, 0.301, 0.5767], ["Pt", "2i", 0.3571, 0.498, 0.1139], ["Pt", "2i", 0.4244, 0.7081, 0.6823], ["Pt", "2i", 0.4639, 0.8941, 0.2174]]}}, "values": {"formation_energy_eV_per_atom": -0.076, "energy_above_hull_meV_per_atom": 39, "cohesive_energy_eV_per_atom": 5.45, "band_gap_eV": 0.0, "states_at_fermi_level_per_eV_per_atom": 0.97, "unenhanced_sommerfeld_coefficient_mJ_per_K2_per_mol_of_atoms": 2.29, "density_g_per_cm3": 18.08, "volume_Å3_per_atom": 14.16, "magnetic_order": "ferromagnetic", "kind_of_order_is_decided_in_this_method": true, "net_moment_μB_per_formula_unit": 5.2, "formation_energy_with_spin_orbit_eV_per_atom": -0.067, "band_gap_with_spin_orbit_eV": 0.0, "states_at_fermi_level_with_spin_orbit_per_eV_per_atom": 1.01, "dimensions_of_bonding": 3, "is_polar": false, "nearest_neighbours_Å": {"Ni–Pt": 2.57, "Pt–Pt": 2.64}, "neighbours": {"Ni1": "10 Pt at 2.60 to 2.78 Å and 2 Ni at 2.66 and 2.74 Å [cuboctahedron]", "Ni2 and Ni3": "9 Pt at 2.57 to 2.80 Å and 3 Ni at 2.66 to 2.76 Å [cuboctahedron]", "Pt1": "3 Ni (1 at 2.61, 1 at 2.64 and 1 at 2.68 Å) and 9 Pt at 2.70 to 2.86 Å [cuboctahedron]", "Pt2 and Pt6": "3 Ni at 2.64 to 2.78 Å and 9 Pt at 2.69 to 2.86 Å [cuboctahedron]", "Pt3 and Pt5": "6 Ni at 2.57 to 2.80 Å and 6 Pt at 2.64 to 2.83 Å [cuboctahedron]", "Pt4": "10 Pt at 2.70 to 2.83 Å and 2 Ni at 2.70 and 2.71 Å [cuboctahedron]", "Pt7": "5 Ni at 2.61 to 2.78 Å and 7 Pt at 2.66 to 2.83 Å [cuboctahedron]"}, "lowest_mixture_of_other_formulas": [{"formula": "NiPt2", "space_group": "I4/mmm", "share_of_atoms": 0.7, "formation_energy_eV_per_atom": -0.125, "structure_is_from": "Alexandria"}, {"formula": "Ni2Pt7", "space_group": "P-31m", "share_of_atoms": 0.3, "formation_energy_eV_per_atom": -0.093, "structure_is_from": "Alexandria"}], "energy_above_that_mixture_meV_per_atom": 39}, "measured": ["Measured on Pt0.7Ni0.3 (alloy, Fm-3m): formation enthalpy -7.238 kJ/mol (298 K, solid solution, from solid Pt and Ni).", "Measured on Pt0.7Ni0.3 (alloy, Fm-3m): formation enthalpy -0.07502 eV/atom (298 K, solid solution, from solid Pt and Ni)."], "notes_on_the_results": {"notes": ["Another structure of this formula, one from Alexandria in space group C2/m, lies 17 meV per atom below the crystal. That structure has a formation energy of −0.093 eV per atom and 14.1 Å³ per atom, and is listed with 10 atoms in its primitive cell. On its own mesh of k-points, that structure's gap is zero in r²SCAN."]}, "run_times": {"relaxation_and_ground_state": ["The learned potential PET-OMat, first guess at the structure, which DFT may not use (20 atoms): 9 s on 4 vCPUs (AMD EPYC).", "r²SCAN single point, 44 runs: from 17 s (20 atoms, 180 k-points, light settings) to 2.9 min (40 atoms, 96 k-points, spin-polarised, light settings) on 16 vCPUs, summing to 72 min.", "r²SCAN relaxation, 4 runs (spin-polarised): from 2.1 min (20 atoms, 330 k-points, 4 steps) to 2.7 min (40 atoms, 70 k-points, 5 steps) on 16 vCPUs (AMD EPYC), summing to 9.5 min.", "r²SCAN single point with band energies, 2 runs (20 atoms, 384 k-points, bands at 194 k-points, spin-polarised): 2.4 to 3.5 min each on 16 vCPUs.", "r²SCAN single point with density of states (20 atoms, 72 k-points, 576-point k-mesh for the density of states, spin-polarised): 86 s on 16 vCPUs (AMD EPYC).", "r²SCAN+SOC single point with density of states (20 atoms, 72 k-points, 576-point k-mesh for the density of states): 5.0 min on 16 vCPUs (AMD EPYC).", "Together these used 25 vCPU-hours."]}}